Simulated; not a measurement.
{"formula": "KYO2", "space_group": "R-3m", "property": "quasiparticle band gap", "method": {"name": "G₀W₀ from r²SCAN, without phonons or spin–orbit coupling, but for the values that name the coupling", "program": "dft", "known_error": "In our tests on 25 oxides such as SnO₂, CaO and LaAlO₃, G₀W₀ from r²SCAN missed 12 measured band gaps by 0.4 eV on average, either way, and lay 0.3 above 13 edges of absorption."}, "notes": ["For the gap with spin–orbit coupling, each band edge is moved as the coupling moves it in r²SCAN.", "Excitons absorb light below this gap: by some tens of meV in a covalent semiconductor, by up to several tenths of an eV in an oxide, and by 1 to 4 eV where molecular ions or separate groups, such as NO₂⁻ or VO₄³⁻, hold them.", "The DFT code gives the quasiparticle levels, and our own scripts extrapolate them in plane waves and k-points and interpolate them onto a denser mesh of k-points.", "Coordinates of k are in the reciprocal axes of the conventional cell."], "caution": "Some of these results are doubtful; see the notes after them.", "structure": {"cell": {"a": 3.456, "c": 18.581}, "sites": [["K", "3a", 0, 0, 0], ["Y", "3b", 0, 0, 0.5], ["O", "6c", 0, 0, 0.2288]], "relaxed_in": "r²SCAN", "starting_structure": "a calculated one from the Materials Project"}, "values": {"band_gap_eV": 6.51, "gap_type": "direct, or nearly so", "valence_top_at": "Γ", "conduction_bottom_at": "Γ", "least_direct_gap_eV": 6.51, "numerical_error_eV": 0.07, "quasiparticle_weight_at_valence_top": 0.77, "quasiparticle_weight_at_conduction_bottom": 0.85, "gap_between_the_same_states_in_r²SCAN_eV": 4.91, "gap_between_the_same_states_with_bare_exchange_eV": 13.9, "band_gap_with_spin_orbit_eV": 6.49, "least_direct_gap_with_spin_orbit_eV": 6.49}, "ground_state": {"method": "r²SCAN", "program": "dft", "energy_above_hull_meV_per_atom": 0, "band_gap_eV": 4.55, "magnetic_order": "none"}, "notes_on_the_results": {"notes": ["Those differ slightly, which adds to the error of any difference between the runs, and can by itself fail a check.", "Other k-points, in another valley or along a flat band, lie so near an edge in energy that whether the gap is direct is too close to tell. Taken at face value, the conduction band is 0.03 eV higher at the zone-boundary point k = (0, 0.5, 1) than at Γ.", "In r²SCAN the conduction-band bottom is at the zone-boundary point k = (0, 0.5, 1), where G₀W₀'s band is too near its own bottom to tell which is lower.", "In r²SCAN, G₀W₀'s two edge states lie 0.36 eV farther apart than r²SCAN's own band edges.", "On 108 k-points, with the screening and the empty bands cut off at 100 eV, G₀W₀'s gap is an unconverged 6.00 eV. Extrapolating the mesh, from 32 and 108 points, changes that by −0.01 eV. Extrapolating the basis, by runs with harder PAW files and cutoffs of up to 400 eV on a coarser mesh, and by a remainder that is fitted to higher cutoffs in small cells, changes it by +0.52 eV. The numerical error is about ±0.07 eV, mostly from the basis."]}, "run_times": {"this_property": ["G₀W₀@r²SCAN quasiparticle energies with their ground state, 3 runs (4 atoms, 162 bands, 100 eV screening cutoff): from 8 s (16 k-points) to 16 s (108 k-points) on 4 vCPUs (Intel Xeon), summing to 34 s.", "G₀W₀@r²SCAN quasiparticle energies with their ground state, 3 runs (4 atoms, 16 k-points): from 31 s (324 bands, 165 eV screening cutoff) to 4.8 min (1,180 bands, 400 eV screening cutoff) on 4 vCPUs (Intel Xeon), summing to 6.3 min.", "r²SCAN single point with band energies (4 atoms, 196 k-points, bands at 14 k-points): 3 s on 4 vCPUs (Intel Xeon).", "r²SCAN+SOC single point with band energies (4 atoms, 196 k-points, with a search for the band edges over many further k-points): 12 s on 4 vCPUs (Intel Xeon).", "Together these used 28 vCPU-minutes."]}}